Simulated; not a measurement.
{"formula": "MgHfTeO6", "space_group": "P-31c", "property": "refractive index and optical absorption", "method": {"name": "r²SCAN by independent particles, moved to HSE06's gap, without excitons, local fields, phonons or spin–orbit coupling", "program": "dft", "known_error": "In our tests on 54 crystals with direct gaps over 1.2 eV, it missed the refractive index measured below the gap by 3% on average, while Abbe numbers were about a quarter too high, and absorption near the edge was often only half the measured."}, "notes": ["If p, d or f levels of Te form a band edge, spin–orbit coupling mixes them, which can brighten a weak or forbidden transition, though not one that parity forbids, and can shrink the spread between polarisations.", "The remaining notes are on the crystal's structure and ground state.", "The gap in r²SCAN is typically 20 to 30% too narrow, by our tests."], "values": {"refractive_index_at_long_wavelengths": 1.9, "electronic_permittivity": 3.6, "refractive_index_at_589_nm": 1.93, "refractive_index_at_589_nm_by_polarisation": {"across c": 1.97, "along c": 1.84}, "birefringence_at_long_wavelengths": 0.122, "birefringence_at_589_nm": 0.13, "abbe_number": 43, "onset_of_direct_absorption_at_1_per_μm_eV": 4.83, "onset_above_band_gap_eV": 0.09, "onset_of_direct_absorption_at_10_per_μm_eV": 5.51, "direct_absorption_at_589_nm_per_μm": 0, "efficiency_of_an_ideal_solar_cell_0.5_μm_thick_by_direct_absorption_percent": 0.0}, "structure": {"cell": {"a": 5.253, "c": 8.971}, "sites": [["Mg", "2b", 0, 0, 0], ["Hf", "2c", "1/3", "2/3", 0.25], ["Te", "2d", "2/3", "1/3", 0.25], ["O", "12i", 0.0227, 0.3619, 0.6323]], "relaxed_in": "r²SCAN", "starting_structure": "a calculated one from the Alexandria database"}, "ground_state": {"method": "r²SCAN", "program": "dft", "energy_above_hull_meV_per_atom": 103, "magnetic_order": "none"}, "notes_on_the_results": {"notes": ["Every transition is moved up by 1.11 eV, which makes the least direct gap 4.74 eV, as in HSE06. That is also its band gap.", "The transition across r²SCAN's least direct gap, at Γ, is weak: its Kane energy 2|p|²/m is 0.96 eV, as a mean over polarisations (0.06 across c and 2.8 along c). That is summed over the 3 transitions within about 0.03 eV of the lowest. The first transition at that point whose mean Kane energy is 1 eV or more lies 0.79 eV higher.", "Some polarisation reaches 1 per μm at 4.75 eV, and at 5.20 eV all of them do, a spread of 0.45 eV. By axis, it is first reached at 5.20 eV across c and 4.75 eV along c.", "Up to 12 eV, the mean ε₂, smoothed by 0.1 eV, has peaks of 2.2 at 6.1 eV, 2.5 at 7.8 eV and 7.4 at 10.7 eV.", "The onsets share the error of HSE06's gap. In our tests on crystals other than halides to which it gave 4 to 6 eV, HSE06 missed 14 measured band gaps by 0.4 eV on average, nearly always too narrow, and 28 edges of absorption by as much, either way."]}, "run_times": {"this_property": ["HSE06 single point with band energies (18 atoms, 24 k-points, bands at 2 k-points): 19 s on 16 vCPUs (AMD EPYC).", "r²SCAN single point with independent-particle optics (18 atoms, 81 k-points, 147 bands, k·p interpolation between the k-points): 45 s on 4 vCPUs (AMD EPYC).", "r²SCAN single point with independent-particle optics (18 atoms, 81 k-points, 1 k-point for the optics, 40 empty bands): 14 s on 4 vCPUs (AMD EPYC).", "Together these used 9.0 vCPU-minutes."]}}